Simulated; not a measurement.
{"formula": "Mn2Mo3O8", "space_group": "P6_3mc", "property": "piezoelectric response", "method": {"name": "r²SCAN+U (U = 1.7 eV on Mn and 2.7 eV on Mo), from the Berry phases and stresses of strained cells, the Born charges and the vibrations at Γ, at 0 K, with those charges from Berry phases, and with the electronic permittivity in HSE06, in its magnetic order", "program": "dft", "known_error": "In our tests of r²SCAN on three crystals like wurtzite, d₃₃ was 2 to 20% from the measured one, and a soft crystal's coefficients, or those whose electrons' and atoms' parts largely cancel, can be much further off; none of those tests was on a magnet."}, "notes": ["The coefficients are the independent ones of one domain, in Voigt's notation, with x along a and y in the plane of a and b. e is for a held strain, and d for a free crystal.", "The remaining notes are on the crystal's structure and ground state.", "In our tests on oxides, the gap in r²SCAN with a U missed measured ones by 0.5 eV on average, and was about as often too wide as too narrow.", "r²SCAN+U can choose the wrong magnetic order, or give one to a crystal that really has none.", "A U works against bonds between atoms of Mo or W, and favours moments in their place: in our tests with r²SCAN, it removed the pairs of MoO₂'s measured structure, and took the real La₂Mo₂O₇ from 9 to 67 meV per atom above the hull. This crystal has such bonds, so its energy above the hull is probably too high."], "caution": "Some of these results are doubtful; see the notes after them.", "values": {"largest_longitudinal_e_C_per_m2": 0.31, "largest_longitudinal_d_pC_per_N": 2.3, "largest_shear_d_pC_per_N": 5.3, "size_of_hydrostatic_d_pC_per_N": 1.3, "largest_longitudinal_g_mV_m_per_N": 20.2, "largest_thickness_coupling_k2_percent": 0.4, "largest_shear_thickness_coupling_k2_percent": 0.8, "largest_clamped_film_e31f_C_per_m2": 0.24, "largest_harvesting_figure_GPa": 0.4, "e_C_per_m2": {"e15": 0.21, "e31": 0.26, "e33": 0.19}, "d_pC_per_N": {"d15": 5.3, "d31": 0.5, "d33": 0.4}, "elastic_constants_GPa": {"C11": 321, "C12": 134, "C13": 113, "C33": 228, "C44": 39.4}}, "structure": {"cell": {"a": 5.799, "c": 10.303}, "sites": [["Mn", "2b", "1/3", "2/3", 0], ["Mn", "2b", "1/3", "2/3", 0.4381], ["Mo", "6c", 0.1453, 0.8547, 0.7021], ["O", "2a", 0, 0, 0.0637], ["O", "2b", "1/3", "2/3", 0.8031], ["O", "6c", 0.1644, 0.8356, 0.3159], ["O", "6c", 0.4876, 0.5124, 0.5929]], "relaxed_in": "r²SCAN+U (U = 1.7 eV on Mn and 2.7 eV on Mo)", "starting_structure": "a measured one from the Crystallography Open Database"}, "ground_state": {"method": "r²SCAN+U", "program": "dft", "energy_above_hull_meV_per_atom": 72, "magnetic_order": "antiferromagnetic"}, "notes_on_the_results": {"notes": ["Perturbation theory here doesn't take r²SCAN with spin, so the electronic permittivity, on which k² and g rest in part, is HSE06's. The field's k-mesh was a little too coarse. So HSE06's response is corrected by half of the change that PBEsol+U shows from that mesh to a converged one, since HSE06's electronic permittivity changed by about that share in our tests. Uncorrected, the mean electronic permittivity is 5.83. In our tests HSE06's electronic permittivity was 5% below the measured one in MnO, and 7 to 25% below PBEsol+U's in four oxides.", "The longitudinal e is largest in size along any direction 47° from c, at +0.31 C/m². Of that, +0.13 comes from the electrons with the atoms held, and +0.18 from the atoms' shifts, to which the vibration at 426 cm⁻¹ (88% O and 12% Mo, by kinetic energy) gives +0.22.", "A plate's most nearly longitudinal thickness vibration has a coupling k² of up to 0.4%, with the plate's normal along any direction 38° from c. Along it, the static permittivity with the cell held is 11.3, and the stiffness against stretching is 224 GPa. A shear thickness vibration's k² is up to 0.8%, with the normal along any direction normal to c. Its motion is along (x, y, z) = (0.00, 0.00, 1.00) if the normal lies along x, with an e of 0.21 C/m² in size and a stiffness at zero field of 39.4 GPa. The static permittivity along that normal is 15.5.", "In a film that its substrate holds in the plane, the transverse coefficient e₃₁,f, which is the charge on its faces for a stretch in the plane, is up to 0.24 C/m² in size, with the film's normal along any direction 62° from c. With that normal, e₃₁,f is −0.24 C/m² for a stretch along (x, y, z) = (−0.47, 0.00, 0.88) if the normal lies between x and z, against −0.03 for one across that. Of the −0.24, −0.17 comes from the electrons with the atoms held, and −0.07 from the atoms' shifts, to which the vibration at 426 cm⁻¹ (88% O and 12% Mo, by kinetic energy) gives −0.40. The harvesting figure e₃₁,f²/ε is up to 0.4 GPa, with the normal along any direction 60° from c, where e₃₁,f is 0.23 C/m² in size and the film's relative permittivity is 13.9.", "In size, the largest longitudinal d is 2.3 pC/N, along any direction 53° from c. The largest voltage coefficient g of a plate with electrodes on its faces, which is d over the free crystal's permittivity, both along its normal, is 20.2 mV m/N, along any direction 47° from c. The largest shear coefficient of any cut is 5.3 pC/N in size, with the field along any direction normal to c, and the shear in a plane that contains the field. The hydrostatic coefficient, which is the polarisation that an equal pressure on all sides gives, is 1.3 pC/N in size. For a field along the polar axis, in whichever sense gives the larger result, the least of the three principal strain coefficients is 0.4 pC/N. That is no further from zero than its error of 0.8 pC/N, so its sign isn't settled.", "A comparison in PBEsol, with a U of 3.9 eV on Mn and 4.38 eV on Mo, on the crystal relaxed again, gave no result. The electrons settled in another magnetic state. That relaxation, and any run in PBEsol with phonons or Berry phases, count in this record's times, but not in its values.", "The remaining notes are on the crystal's structure and ground state.", "Started from a learned potential's guess instead, DFT relaxes the crystal into another form, with space group P6_3mc and 12.45 Å³ per atom, which is 16 meV per atom lower, and which the energy above the hull doesn't count."]}, "run_times": {"this_property": ["r²SCAN+U finite-difference Γ-point phonons with their ground state (26 atoms, 75 k-points, spin-polarised): 29 min on 16 vCPUs (AMD EPYC).", "r²SCAN+U single point with Berry-phase polarisation, 26 runs (26 atoms, spin-polarised): from 72 s (75 k-points) to 4.4 min (144 k-points) on 16 vCPUs (AMD EPYC), summing to 67 min.", "HSE06 single point (26 atoms, 18 k-points, spin-polarised): 58 s on 16 vCPUs (AMD EPYC).", "HSE06 DFPT permittivity and Born charges with their ground state (26 atoms, 18 k-points, spin-polarised): 14 min on 32 vCPUs (AMD EPYC).", "PBEsol+U single point (26 atoms, 48 k-points, spin-polarised): 25 s on 4 vCPUs (AMD EPYC).", "PBEsol+U single point, 2 runs (26 atoms, 196 k-points, spin-polarised): 22 s each on 16 vCPUs (AMD EPYC).", "PBEsol+U single point with band energies, 4 runs (26 atoms, 196 k-points, spin-polarised): from 37 s (bands at 64 k-points) to 45 s (bands at 63 k-points) on 16 vCPUs (AMD EPYC), summing to 2.7 min.", "PBEsol+U DFPT permittivity and Born charges with their ground state, 2 runs (26 atoms, spin-polarised): 2.4 min (18 k-points) and 5.5 min (75 k-points, 144-point k-mesh for the field's response in a reduced basis) on 16 vCPUs.", "PBEsol+U relaxation (26 atoms, 48 k-points, spin-polarised, 7 steps): 20 s on 16 vCPUs (AMD EPYC).", "PBEsol+U DFPT Γ-point phonons, permittivity and Born charges with their ground state (26 atoms, 75 k-points, 144-point k-mesh for the field's response in a reduced basis, spin-polarised): 1.9 h on 16 vCPUs (AMD EPYC).", "PBEsol+U single point with Berry-phase polarisation, 2 runs (26 atoms, 75 k-points, spin-polarised): 2.8 to 3.0 min each on 4 vCPUs (AMD EPYC).", "PBEsol+U single point with Berry-phase polarisation, 3 runs (26 atoms, 75 k-points, spin-polarised): 91 s to 6.1 min each on 16 vCPUs (AMD EPYC), summing to 9.8 min.", "Together these used 70 vCPU-hours."]}}